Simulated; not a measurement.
{"formula": "Bi7Ta3O18", "space_group": "P1", "property": "Seebeck coefficient against doping and temperature", "of": {"carriers": "electrons"}, "method": {"name": "Boltzmann equation at a constant relaxation time, on r²SCAN's bands with spin–orbit coupling", "program": "The DFT code and BoltzTraP2 26.3.1", "known_error": "In our only tests with gaps over 1 eV in r²SCAN, on three oxides and TiCoSb, whose gaps reach 2.2 eV, it fell short of all 14 measured coefficients, typically by a third. Our checks add no k-points between the lines that a note describes, so a value can occasionally be off by several times what they show, above all where many bands cross near an edge, as in a supercell."}, "notes": ["Each mass is that of one parabolic band with as many electrons and the same conductivity or Seebeck coefficient.", "The values without an axis are for grains of all orientations side by side. In so low a symmetry the axes are the conductivity's principal ones, which are found anew at each doping and temperature.", "While one sign of carrier conducts, the coefficient depends on how the relaxation time changes with energy, and not on its length. The second set of values has scattering in proportion to the density of states, which in doped crystals missed measurements by more, nearly always falling short, and sometimes had the wrong sign.", "The highest power factor is sought among the dopings of 10¹⁷ to 10²¹ per cm³ that give the coefficient the carriers' own sign, and leave the Fermi level within 0.5 eV of the gap.", "Doping only moves the Fermi level in the static crystal's bands, which is crude at 10²¹ per cm³. Phonon drag and polarons are left out, and whether the crystal can be so doped or so heated isn't calculated.", "The remaining notes are on the crystal's structure and ground state.", "With spin–orbit coupling a gap in r²SCAN is usually too narrow, so it needn't be nearer the real one than the gap without."], "caution": "The crystal's structure or ground state is in some doubt; see the notes after the results.", "values": {"net_doping_per_cm3": [1e+18, 1e+19, 1e+20, 1e+21], "seebeck_coefficient_microvolt_per_K": {"300 K": [-519, -323, -147, -28], "600 K": [-624, -426, -234, -64], "900 K": [-677, -478, -282, -97]}, "seebeck_coefficient_with_scattering_by_density_of_states_microvolt_per_K": {"300 K": [-454, -258, -75, 41], "600 K": [-552, -354, -160, 8], "900 K": [-612, -413, -216, -32]}, "seebeck_coefficient_by_axis_microvolt_per_K": {"best conducting": {"300 K": [-517, -321, -143, -27], "600 K": [-620, -422, -230, -62], "900 K": [-674, -476, -279, -93]}, "second": {"300 K": [-512, -316, -141, -23], "600 K": [-618, -420, -228, null], "900 K": [-671, -473, -276, null]}, "third": {"300 K": [-542, -347, -170, -35], "600 K": [-642, -444, -251, -74], "900 K": [-692, -494, -297, -110]}}, "conductivity_over_relaxation_time_1e18_per_ohm_m_s": {"300 K": [0.023, 0.22, 1.9, 7.6], "600 K": [0.012, 0.12, 1.1, 5.7], "900 K": [0.0072, 0.072, 0.68, 4.3]}, "conductivity_over_relaxation_time_by_axis_1e18_per_ohm_m_s": {"best conducting": {"300 K": [0.037, 0.36, 3.1, 12], "600 K": [0.019, 0.19, 1.7, 8.8], "900 K": [0.011, 0.11, 1.1, 6.7]}, "second": {"300 K": [0.021, 0.2, 1.7, 5.8], "600 K": [0.01, 0.1, 0.92, 4.5], "900 K": [0.0061, 0.061, 0.57, null]}, "third": {"300 K": [0.011, 0.11, 1.0, 5.0], "600 K": [0.0067, 0.066, 0.62, 3.7], "900 K": [0.0043, 0.043, 0.41, 2.9]}}, "fermi_level_above_the_conduction_band_bottom_eV": {"300 K": [-0.09, -0.03, 0.04, 0.16], "600 K": [-0.27, -0.15, -0.02, 0.13], "900 K": [-0.47, -0.29, -0.11, 0.1]}, "conductivity_mass_in_electron_masses": {"300 K": [1.2, 1.3, 1.5, 3.7], "600 K": [2.3, 2.4, 2.6, 5.0], "900 K": [3.9, 3.9, 4.2, 6.5]}, "seebeck_mass_in_electron_masses": {"300 K": [1.2, 1.2, 1.3, 0.94], "600 K": [1.4, 1.4, 1.4, 1.1], "900 K": [1.4, 1.4, 1.4, 1.2]}, "highest_power_factor_over_relaxation_time_1e10_W_per_m_K2_s": {"300 K": 4.2, "600 K": 6.3, "900 K": 6.6}, "doping_at_that_power_factor_per_cm3": {"300 K": 9e+19, "600 K": 2e+20, "900 K": 3e+20}, "seebeck_coefficient_at_that_power_factor_microvolt_per_K": {"300 K": -157, "600 K": -186, "900 K": -193}, "gap_of_these_bands_eV": 2.67}, "structure": {"cell": {"a": 6.655, "b": 7.613, "c": 16.687, "alpha": 103.15, "beta": 94.23, "gamma": 90.06}, "sites": [["Bi", "1a", 0, 0, 0], ["Bi", "1a", 0.0025, 0.4811, 0.9764], ["Bi", "1a", 0.132, 0.0336, 0.5845], ["Bi", "1a", 0.1297, 0.5413, 0.6197], ["Bi", "1a", 0.2998, 0.9045, 0.7992], ["Bi", "1a", 0.3573, 0.3889, 0.7959], ["Bi", "1a", 0.4681, 0.7556, 0.016], ["Bi", "1a", 0.4751, 0.2534, 0.0173], ["Bi", "1a", 0.6162, 0.8046, 0.616], ["Bi", "1a", 0.6292, 0.2927, 0.5884], ["Bi", "1a", 0.669, 0.0984, 0.2009], ["Bi", "1a", 0.7206, 0.5939, 0.1897], ["Bi", "1a", 0.9013, 0.7033, 0.4116], ["Bi", "1a", 0.9587, 0.2159, 0.4048], ["Ta", "1a", 0.1915, 0.8427, 0.188], ["Ta", "1a", 0.1952, 0.341, 0.1902], ["Ta", "1a", 0.418, 0.4611, 0.4167], ["Ta", "1a", 0.4237, 0.9566, 0.4119], ["Ta", "1a", 0.828, 0.6462, 0.7936], ["Ta", "1a", 0.8334, 0.1417, 0.7908], ["O", "1a", 0.1228, 0.579, 0.7598], ["O", "1a", 0.1276, 0.1781, 0.7781], ["O", "1a", 0.1179, 0.505, 0.434], ["O", "1a", 0.1239, 0.9272, 0.4443], ["O", "1a", 0.1348, 0.5978, 0.2007], ["O", "1a", 0.1625, 0.3143, 0.0606], ["O", "1a", 0.1655, 0.739, 0.0616], ["O", "1a", 0.2421, 0.0777, 0.1605], ["O", "1a", 0.2882, 0.8222, 0.6656], ["O", "1a", 0.303, 0.9275, 0.2993], ["O", "1a", 0.3086, 0.9812, 0.9652], ["O", "1a", 0.3179, 0.3677, 0.2978], ["O", "1a", 0.316, 0.4717, 0.9347], ["O", "1a", 0.333, 0.3243, 0.6473], ["O", "1a", 0.3575, 0.2192, 0.4375], ["O", "1a", 0.4568, 0.9779, 0.5372], ["O", "1a", 0.4601, 0.563, 0.5369], ["O", "1a", 0.4711, 0.6983, 0.3952], ["O", "1a", 0.4912, 0.3664, 0.156], ["O", "1a", 0.4913, 0.7872, 0.1577], ["O", "1a", 0.5472, 0.1005, 0.8026], ["O", "1a", 0.553, 0.7032, 0.8035], ["O", "1a", 0.6449, 0.0378, 0.0725], ["O", "1a", 0.6947, 0.0068, 0.4012], ["O", "1a", 0.6992, 0.4034, 0.4058], ["O", "1a", 0.7378, 0.5294, 0.0644], ["O", "1a", 0.7766, 0.5397, 0.6687], ["O", "1a", 0.7744, 0.1382, 0.6723], ["O", "1a", 0.798, 0.41, 0.8208], ["O", "1a", 0.8812, 0.7813, 0.5385], ["O", "1a", 0.8872, 0.8817, 0.764], ["O", "1a", 0.9038, 0.1604, 0.912], ["O", "1a", 0.9113, 0.8939, 0.197], ["O", "1a", 0.9153, 0.2987, 0.2016], ["O", "1a", 0.9311, 0.7474, 0.9066], ["O", "1a", 0.9693, 0.2572, 0.533]], "relaxed_in": "r²SCAN", "starting_structure": "a measured one from the Crystallography Open Database"}, "ground_state": {"method": "r²SCAN", "program": "dft", "energy_above_hull_meV_per_atom": 3, "magnetic_order": "none"}, "notes_on_the_results": {"notes": ["The bands have a gap of 2.67 eV, against a gap of 3.00 eV without spin–orbit coupling.", "The sums count the calculated bands' states within 1.2 eV of the band edges, with BoltzTraP2's limit on the Fermi function's argument (fd._FD_XMAX) set to 60. For the second set, our script finds the mean squared velocity at each energy in bins of 0.005 meV, on up to eight randomly shifted k-meshes.", "BoltzTraP2 interpolated the bands from 555 k-points that symmetry leaves distinct, and misses further points near the edges by about 2 meV. The crystal's lattice planes lie up to 16.2 Å apart, so each k-point near a band edge was put on a line of 16 across the zone, at right angles to those planes. As a check, the sums were repeated with lines of half as many, and with a Fourier series that is smoother from one line to the next, each time with other random shifts. That changes the given tables of Seebeck coefficients and conductivities by 5% or less, with a coefficient's size taken as at least 86 μV/K and at most 500. Any that it changes by over 5%, or doesn't give, is null, as is an axis's coefficient wherever its conductivity is. So is any mass or power factor that rests on one, or itself changes by over 10%, or whose best doping isn't settled.", "The remaining notes are on the crystal's structure and ground state.", "The ground state's band edges weren't searched for again with spin–orbit coupling, so its gap with that may be too wide.", "Without spin–orbit coupling, a wide gap in r²SCAN of an oxide of Bi is typically within about 10% of the measured edge of absorption."]}, "run_times": {"this_property": ["r²SCAN+SOC single point with band energies, 4 runs (56 atoms, 12 k-points): from 2.0 min (bands at 7 k-points) to 7.9 min (bands at 50 k-points) on 16 vCPUs (Intel Xeon), summing to 23 min.", "r²SCAN+SOC single point with band energies, 6 runs (56 atoms, 12 k-points): from 12 min (bands at 77 k-points) to 29 min (bands at 78 k-points) on 16 vCPUs (Intel Xeon), summing to 1.9 h.", "BoltzTraP2, band interpolation and Boltzmann transport, 3 runs (56 atoms, 62 bands): from 38 s (279 irreducible k-points) to 67 s (555 irreducible k-points) on 4 vCPUs (Intel Xeon), summing to 2.8 min.", "Together these used 37 vCPU-hours."]}}